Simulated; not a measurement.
{"formula": "RbBa2P5O15", "space_group": "Pc", "property": "the gap and the moments in a hybrid functional", "method": {"name": "a hybrid functional, starting from the crystal as relaxed in r²SCAN", "program": "dft", "settings": {"hybrid": "PBE0"}, "run_in": "PBE0", "as_run": ["The DFT code calculated the crystal as relaxed in r²SCAN, with no atom moved, in PBE0, which has 25% exact exchange at every range, with the rest of exchange and correlation from PBE."], "in_general": "Bands and any moments are made self-consistent in the hybrid from the ground state's magnetic order, with atoms held and without spin–orbit coupling. The less a crystal screens, the more exact exchange it needs. In our tests against 125 nonmagnetic solids' measured gaps, HSE06 was mostly nearer where PBE0 gave under 5 eV, which averaged 0.5 too wide. PBE0 was nearer above. Beyond 6.5 eV both fell short. The DFT code gives the levels and the moments, and our own scripts find the band edges among them."}, "notes": ["The DFT code calculated the crystal as relaxed in r²SCAN, with no atom moved, in PBE0, which has 25% exact exchange at every range, with the rest of exchange and correlation from PBE."], "structure": {"cell": {"a": 8.716, "b": 7.334, "c": 13.935, "beta": 128.48}, "sites": [["Rb", "2a", 0, 0.1412, 0.0004], ["Ba", "2a", 0.1829, 0.3402, 0.3788], ["Ba", "2a", 0.5922, 0.3707, 0.2904], ["P", "2a", 0.0921, 0.3933, 0.6082], ["P", "2a", 0.3924, 0.158, 0.985], ["P", "2a", 0.4161, 0.152, 0.7836], ["P", "2a", 0.7601, 0.3456, 0.6195], ["P", "2a", 0.8058, 0.0494, 0.1866], ["O", "2a", 0.1987, 0.455, 0.1986], ["O", "2a", 0.2353, 0.2242, 0.646], ["O", "2a", 0.2953, 0.013, 0.4789], ["O", "2a", 0.3289, 0.2117, 0.8533], ["O", "2a", 0.361, 0.3239, 0.0338], ["O", "2a", 0.4242, 0.049, 0.2773], ["O", "2a", 0.5777, 0.3591, 0.4899], ["O", "2a", 0.5896, 0.2674, 0.8291], ["O", "2a", 0.621, 0.1231, 0.0555], ["O", "2a", 0.7587, 0.1634, 0.6816], ["O", "2a", 0.8112, 0.1244, 0.2882], ["O", "2a", 0.8167, 0.4961, 0.7075], ["O", "2a", 0.9364, 0.2987, 0.616], ["O", "2a", 0.979, 0.0825, 0.1922], ["O", "2a", 0.9947, 0.435, 0.4769]], "relaxed_in": "r²SCAN", "starting_structure": "a measured one from the Crystallography Open Database"}, "values": {"band_gap_by_PBE0_in_eV": 7.91}, "notes_on_the_results": {"notes": ["Band gap (PBE0): 7.91 eV, indirect, from the zone-boundary point k = (0.5, 0.5, 0) to Γ. The least direct gap is 7.94 eV, at Γ. r²SCAN's own gap is 6.00 eV, and its least direct gap is 6.03 eV. Here k is in the reciprocal axes of the conventional cell."]}, "run_times": {"this_calculation": ["PBE0 single point with band energies (46 atoms, 8 k-points, bands at 5 k-points): 1.7 min on 16 vCPUs (AMD EPYC)."]}}